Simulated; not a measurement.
{"formula": "NaMg4Os2H13", "space_group": "P6_3/mmc", "property": "relaxed structure and formation energy", "method": {"name": "r²SCAN", "program": "dft", "known_error": "On compounds other than oxides and halides in our tests, it missed measured formation enthalpies by 0.06 eV per atom and volumes by 1.6% on average. Its competing phases and elements may have used any of our builds. Put on one zero, their energies agreed within 0.13 meV per atom in nine of ten, but about one magnetic run in fifty ended in another state."}, "notes": ["A learned potential took the relaxation's first steps, and DFT finished it. No distortion of lower symmetry was looked for, except any that an order of spins or orbitals brings, so the crystal may be unstable against one.", "The values with spin–orbit coupling rest on a further run, with no atom moved. All the others leave it out.", "The hull is built from a list of measured and predicted phases of these elements, in the same method. Most of those were relaxed by a learned potential and then loosely by DFT, which in a few left the potential's cell as it was.", "In our tests the cohesive energies of 22 transition metals missed by 0.4 eV per atom on average, and a compound carries its elements' errors in proportion.", "The formation energy leaves out zero-point energy, which matters with so much hydrogen.", "A label such as Mg1 counts that element's sites, in the structure's order.", "The formation energy is relative to bcc Na, hcp Mg, hcp Os and H₂ molecules.", "Our list of phases has no other structure of this formula, so none was compared.", "The gap in r²SCAN is typically 20 to 30% too narrow, by our tests.", "With spin–orbit coupling a gap in r²SCAN is usually too narrow, so it needn't be nearer the real one than the gap without."], "structure": {"cell": {"a": 4.679, "c": 19.351}, "sites": [["Na", "2c", "1/3", "2/3", 0.25], ["Mg", "4e", 0, 0, 0.1445], ["Mg", "4f", "1/3", "2/3", 0.5494], ["Os", "4f", "1/3", "2/3", 0.0991], ["H", "2b", 0, 0, 0.25], ["H", "12k", 0.164, 0.328, 0.0489], ["H", "12k", 0.4984, 0.9968, 0.6512]], "relaxed_in": "r²SCAN", "before_relaxation": {"source": "a guess, made by putting other elements into another crystal's structure, and relaxing or resizing it with learned potentials", "space_group": "P6_3/mmc", "cell": {"a": 4.66, "c": 19.38}, "sites": [["Na", "2c", "1/3", "2/3", 0.25], ["Mg", "4e", 0, 0, 0.1446], ["Mg", "4f", "1/3", "2/3", 0.5496], ["Os", "4f", "1/3", "2/3", 0.0994], ["H", "2b", 0, 0, 0.25], ["H", "12k", 0.1636, 0.3272, 0.049], ["H", "12k", 0.4975, 0.995, 0.6516]]}}, "values": {"formation_energy_eV_per_atom": -0.395, "energy_above_hull_meV_per_atom": 0, "cohesive_energy_eV_per_atom": 3.12, "band_gap_eV": 3.68, "gap_is_direct": true, "least_direct_gap_eV": 3.68, "density_g_per_cm3": 4.65, "volume_Å3_per_atom": 9.17, "magnetic_order": "none", "formation_energy_with_spin_orbit_eV_per_atom": -0.39, "band_gap_with_spin_orbit_eV": 3.54, "least_direct_gap_with_spin_orbit_eV": 3.54, "dimensions_of_bonding": 3, "is_polar": false, "nearest_neighbours_Å": {"Os–H": 1.68, "Mg–H": 2.04, "Na–H": 2.35}, "neighbours": {"Na": "9 H (6 at 2.35 and 3 at 2.70 Å)", "Mg1": "10 H (1 at 2.04, 3 at 2.28 and 6 at 2.34 Å)", "Mg2": "12 H (6 at 2.34, 3 at 2.35 and 3 at 2.38 Å) [MgH₁₂ cuboctahedron]", "Os": "6 H (3 at 1.68 and 3 at 1.70 Å) [OsH₆ octahedron]", "H1": "2 Mg at 2.04 Å (180° apart) and 3 Na at 2.70 Å", "H2": "1 Os at 1.68 Å and 4 Mg (1 at 2.28, 2 at 2.34 and 1 at 2.35 Å)", "H3": "1 Os at 1.70 Å, 3 Mg (2 at 2.34 and 1 at 2.38 Å) and 1 Na at 2.35 Å"}, "shortest_distances_of_other_pairs_Å": {"Mg–Os": 2.84, "Na–Os": 2.92, "Mg–Mg": 3.27, "Na–Mg": 3.39}, "lowest_mixture_of_other_formulas": [{"formula": "NaMg2OsH7", "space_group": "P6_3/mmc", "share_of_atoms": 0.55, "formation_energy_eV_per_atom": -0.387, "structure_is_by_analogy": true}, {"formula": "Mg2OsH6", "space_group": "Fm-3m", "share_of_atoms": 0.45, "formation_energy_eV_per_atom": -0.402, "structure_is_from": "the Materials Project"}], "energy_above_that_mixture_meV_per_atom": -1}, "notes_on_the_results": {"notes": ["Through its 9 H, Na shares faces with 6 Mg and 2 Os, and corners with 6 Na and 6 Mg. Through its 10 H, Mg1 shares faces with 3 Na, 3 Mg and 3 Os, and corners with 10 Mg. Through its 12 H, Mg2 shares faces with 6 Mg and 4 Os, and corners with 3 Na and 9 Mg. Through its 6 H, Os shares faces with 1 Na and 7 Mg.", "The relaxed crystal is itself among the listed phases, one built by analogy with a form of LiMg₄Os₂H₁₃.", "No moments survive from a start with parallel spins.", "The band gap is direct, at M."]}, "run_times": {"relaxation_and_ground_state": ["The learned potential PET-MAD, first guess at the structure, which DFT may not use (40 atoms): 5 s on 4 vCPUs (AMD EPYC).", "r²SCAN single point, 2 runs (40 atoms): 4 s (50 k-points, spin-polarised) and 6 s (128 k-points) on 16 vCPUs.", "r²SCAN single point (40 atoms, 25 k-points): 8 s on 4 vCPUs (Intel Xeon).", "r²SCAN relaxation (40 atoms, 50 k-points, 6 steps): 8 s on 16 vCPUs (Intel Xeon).", "r²SCAN single point with band energies, 3 runs (40 atoms, 50 k-points): from 6 s (bands at 17 k-points) to 15 s (bands at 44 k-points) on 16 vCPUs (Intel Xeon), summing to 28 s.", "r²SCAN+SOC single point with band energies, 2 runs (40 atoms, 25 k-points): 6 s (with a search for the band edges over many further k-points) and 7 s (bands at 9 k-points) on 16 vCPUs (AMD EPYC).", "Together these used 17 vCPU-minutes."]}}